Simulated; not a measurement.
{"formula": "TiAgAu2", "space_group": "P4/mmm", "property": "Mössbauer parameters", "of": {"nucleus": "197Au"}, "method": {"name": "r²SCAN", "program": "dft", "known_error": "Those of linear gold(I) were 11 to 38% too small, and those of square-planar gold(III) up to 1.9 mm/s off, most of all where the measured one is near zero. These runs use the DFT code's usual PAW data, as the ground state did."}, "notes": ["The hyperfine field rests on the calculated magnetic order, leaves out its orbital and dipolar parts, which can be as large, and isn't given as a value. It has hardly been tested at this nucleus, and may be several times off.", "Spin–orbit coupling is left out, which can move the gradients at and beside Au. In our tests it moved some heavy elements' by next to nothing, and Bi's in Bi₂Se₃ by over half.", "The gradients are those of the magnetic state, whose order, uneven filling of the orbitals or slight distortion can give a site a gradient or an asymmetry that the structure's symmetry forbids.", "The line was fitted to shifts from −1.47 to +2.45 mm/s, so one outside that range may be further off.", "The remaining notes are on the crystal's structure and ground state.", "r²SCAN can give a metal moments that are too large, or that the real one lacks, and can choose the wrong order."], "caution": "The crystal's structure or ground state is in some doubt; see the notes after the results.", "values": {"sites": {"Au": {"isomer_shift_mm_per_s": null, "quadrupole_splitting_mm_per_s": -0.41, "Vzz_1e21_V_per_m2": -3.89, "asymmetry": 0, "Vzz_axis": "along c", "contact_hyperfine_field_T": null}}}, "structure": {"cell": {"a": 2.993, "c": 7.688}, "sites": [["Ti", "1a", 0, 0, 0], ["Ag", "1b", 0, 0, 0.5], ["Au", "2h", 0.5, 0.5, 0.238]], "relaxed_in": "r²SCAN", "starting_structure": "a calculated one from the Alexandria database"}, "ground_state": {"method": "r²SCAN", "program": "dft", "energy_above_hull_meV_per_atom": 68, "magnetic_order": "ferromagnetic", "kind_of_order_is_decided_in_this_method": false}, "notes_on_the_results": {"notes": ["The parameters are for atoms at rest. Velocities are for the γ ray of 77.3 keV. The splitting has the sign of eQVzz, for the ground level's tabulated quadrupole moment Q of +547 mb (Stone, IAEA, INDC(NDS)-0833, 2021).", "At Au the isomer shift comes out as +3.69 mm/s.", "At Au the calculation gives a contact hyperfine field of −44.8 T, counted as positive along the crystal's net spin moment.", "By Löwdin's projections in the DFT code, Au's d orbitals hold 9.66 electrons, and dxy + dx²−y² − (dxz + dyz)/2 − dz² is +0.01, with z along the axis of Vzz. These counts move charge from anions to cations, so they compare only between sites with like neighbours, and to about 0.03 electron. A positive imbalance makes Vzz more positive, but uneven p orbitals, which aren't counted, often outweigh it.", "The isomer shift is against a source in Pt, from the density at the nucleus by a straight line that is fitted to the measured shifts of 12 sites. It misses those by nearly a fifth of their range, so the shift isn't given as a value.", "The remaining notes are on the crystal's structure and ground state.", "The magnetic order is undecided, since the lowest states are too close to rank with confidence."]}, "run_times": {"this_property": ["r²SCAN single point with electric field gradients (4 atoms, 14,580 k-points, spin-polarised): 66 s on 16 vCPUs (Intel Xeon).", "r²SCAN single point with electric field gradients on a coarser k-mesh as a check (4 atoms, 5,488 k-points, spin-polarised): 92 s on 4 vCPUs (Intel Xeon).", "r²SCAN single point (4 atoms, 3,456 k-points, spin-polarised): 96 s on 4 vCPUs (Intel Xeon).", "Together these used 30 vCPU-minutes."]}}